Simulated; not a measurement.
{"formula": "NiGa2", "space_group": "I4/mmm", "property": "relaxed structure and formation energy", "method": {"name": "r²SCAN", "program": "dft", "known_error": "On alloys and other crystals with few anions or none in our tests, it missed measured formation enthalpies by 0.05 eV per atom and volumes by 1.5% on average. Its competing phases and elements may have used any of our builds. Put on one zero, their energies agreed within 0.13 meV per atom in nine of ten, but about one magnetic run in fifty ended in another state."}, "notes": ["A learned potential took the relaxation's first steps, and DFT finished it. No distortion of lower symmetry was looked for, except any that an order of spins or orbitals brings, so the crystal may be unstable against one.", "The hull is built from a list of measured and predicted phases of these elements, in the same method. Most of those were relaxed by a learned potential and then loosely by DFT, which in a few left the potential's cell as it was.", "In our tests the cohesive energies of 22 transition metals missed by 0.4 eV per atom on average, and a compound carries its elements' errors in proportion.", "The states at the Fermi level are averaged over about 0.1 eV.", "A label such as Ga1 counts that element's sites, in the structure's order.", "The formation energy is relative to ferromagnetic fcc Ni and α-Ga."], "values": {"formation_energy_eV_per_atom": -0.337, "energy_above_hull_meV_per_atom": 30, "cohesive_energy_eV_per_atom": 3.78, "band_gap_eV": 0.0, "states_at_fermi_level_per_eV_per_atom": 0.36, "unenhanced_sommerfeld_coefficient_mJ_per_K2_per_mol_of_atoms": 0.84, "density_g_per_cm3": 7.4, "volume_Å3_per_atom": 14.82, "magnetic_order": "none", "dimensions_of_bonding": 3, "is_polar": false, "nearest_neighbours_Å": {"Ni–Ga": 2.4}, "neighbours": {"Ni": "8 Ga (4 at 2.40 and 4 at 2.48 Å) and 1 Ni at 2.66 Å", "Ga1": "4 Ni at 2.40 Å and 6 Ga (2 at 2.80 and 4 at 2.82 Å)", "Ga2": "4 Ni at 2.48 Å and 6 Ga (2 at 2.80 and 4 at 2.82 Å)"}, "lowest_mixture_of_other_formulas": [{"formula": "Ni3Ga7", "space_group": "R-3m", "share_of_atoms": 0.667, "formation_energy_eV_per_atom": -0.337, "structure_is_from": "our own calculations"}, {"formula": "Ni2Ga3", "space_group": "P-3m1", "share_of_atoms": 0.333, "formation_energy_eV_per_atom": -0.426, "structure_is_from": "the Materials Project"}], "energy_above_that_mixture_meV_per_atom": 30}, "structure": {"cell": {"a": 3.986, "c": 11.192}, "sites": [["Ni", "4e", 0, 0, 0.1188], ["Ga", "4c", 0, 0.5, 0], ["Ga", "4d", 0, 0.5, 0.25]], "relaxed_in": "r²SCAN", "before_relaxation": {"source": "a calculated one from the Alexandria database", "space_group": "I4/mmm", "cell": {"a": 4.044, "c": 11.323}, "sites": [["Ni", "4e", 0, 0, 0.1193], ["Ga", "4c", 0, 0.5, 0], ["Ga", "4d", 0, 0.5, 0.25]]}}, "notes_on_the_results": {"notes": ["Another structure of this formula, one built by analogy with a form of PtGa₂, in space group Fm-3m, lies 17 meV per atom above the crystal.", "The relaxed crystal is itself among the listed phases, one from Alexandria.", "No lower state came from starting with parallel spins."]}, "run_times": {"relaxation_and_ground_state": ["The learned potential PET-OMat, first guess at the structure, which DFT may not use (6 atoms): 7 s on 4 vCPUs (Intel Xeon).", "r²SCAN single point, 5 runs (6 atoms): from 5 s (100 k-points, spin-polarised) to 12 s (972 k-points) on 4 vCPUs, summing to 41 s.", "r²SCAN relaxation, 2 runs (6 atoms): 9 s (400 k-points, 7 steps) and 14 s (972 k-points, 5 steps) on 4 vCPUs.", "r²SCAN single point with band energies (6 atoms, 512 k-points, bands at 210 k-points): 8 s on 4 vCPUs (AMD EPYC).", "Together these used 5.3 vCPU-minutes."]}}